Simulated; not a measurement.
{"formula": "La2PtAs2", "space_group": "P6_3/mmc", "property": "surface energy and work function", "of": {"face": "(0 0 0 1)", "termination": "half a plane of As, with La at 1.80 Å beneath it as cut"}, "method": {"name": "r²SCAN+rVV10 on a slab", "program": "dft"}, "notes": ["The cut leaves half of one plane on each side, and a face that ends in a whole plane can have very different values.", "The cut breaks 18.2 La–As (3.09 Å) bonds per nm², for the two new faces together.", "The slab is bare and stoichiometric. A learned potential (PET-OMat) chose its cut and starting positions, from which r²SCAN+rVV10 relaxed it, with its middle held.", "The values leave out spin–orbit coupling."], "caution": "Some of these results are doubtful; see the notes after them.", "structure": {"cell": {"a": 4.363, "c": 15.25}, "sites": [["La", "4f", "1/3", "2/3", 0.6179], ["Pt", "2b", 0, 0, 0.25], ["As", "2a", 0, 0, 0], ["As", "2c", "1/3", "2/3", 0.25]], "relaxed_in": "r²SCAN+rVV10", "starting_structure": "a calculated one, made by putting other elements into a structure from the Materials Project or the Crystallography Open Database and relaxing it with the learned potential PET-OMat", "slab": {"atoms": 20, "thickness_A": 15.2, "surface_cell": {"a": 4.36, "b": 7.56, "gamma": 90.0}}}, "values": {"surface_energy_J_per_m2": null, "work_function_eV": null}, "ground_state": {"method": "r²SCAN+rVV10", "program": "dft", "energy_above_hull_meV_per_atom": 10, "magnetic_order": "none"}, "notes_on_the_results": {"notes": ["More than 3.5 Å below the face, neighbouring atoms move 0.5 Å against each other as the slab relaxes, so it may no longer be a piece of this crystal. So its figures are unreliable, and none is given as a value."], "on_the_method": {"known_error": "None applies, since it gives no value."}}, "run_times": {"this_property": ["The learned potential PET-OMat, first guess at the structure, which DFT may not use (10 atoms): 7 s on 4 vCPUs (AMD EPYC).", "The learned potential PET-OMat, screening and relaxations of candidate slabs, 4 runs (at most 112 atoms): from 34 s (1 face) to 4.2 min (14 faces) on 16 vCPUs (AMD EPYC), summing to 8.0 min.", "r²SCAN+rVV10 relaxation in a fixed cell (40 atoms, 27 k-points, cell with vacuum, 7 steps): 7 s on one H100 GPU.", "r²SCAN+rVV10 relaxation in a fixed cell, 2 runs (cell with vacuum, 5 steps): 43 s (20 atoms, 45 k-points) and 53 s (30 atoms, 27 k-points) on 16 vCPUs (Intel Xeon).", "r²SCAN+rVV10 single point (40 atoms, 52 k-points, cell with vacuum): 5 s on one H100 GPU.", "r²SCAN+rVV10 single point (10 atoms, 1,040 k-points): 6.4 min on 4 vCPUs (Intel Xeon Platinum 8124M).", "r²SCAN+rVV10 single point, 4 runs: from 45 s (10 atoms, 936 k-points) to 1.8 min (20 atoms, 520 k-points) on 16 vCPUs (Intel Xeon), summing to 4.9 min.", "Together these used 4.3 vCPU-hours and 12 s of an H100.", "These runs were for 3 cuts of its faces together."]}}